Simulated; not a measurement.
{"formula": "K2TiTe2S", "space_group": "C2/c", "property": "electric field gradients and quadrupole couplings", "method": {"name": "r²SCAN+rVV10", "program": "dft", "known_error": "In our tests on 74 crystals, 83 quadrupole couplings of various elements lay typically 10% from the measured ones, and within 25% four times in five, though small ones can be far off."}, "notes": ["The gradients are for atoms at rest. Vzz is the tensor's principal value of largest size. A coupling is the size of eQVzz/h, for the isotope's tabulated quadrupole moment Q (Stone, IAEA, INDC(NDS)-0833, 2021).", "Spin–orbit coupling is left out, which can move the gradients at and beside Te. In our tests it moved some heavy elements' by next to nothing, and Bi's in Bi₂Se₃ by over half.", "The remaining notes are on the crystal's structure and ground state.", "Without spin–orbit coupling, a narrow gap in r²SCAN+rVV10 of a compound of Sb, Te, Hg or Tl can be too wide as well as too narrow."], "caution": "Some of these results are doubtful; see the notes after them.", "values": {"sites": {"K": {"Vzz_1e21_V_per_m2": 1.06, "asymmetry": 0.27, "isotope": "39K", "quadrupole_coupling_size_MHz": 1.55, "highest_NQR_line_MHz": 0.785}, "Ti": {"Vzz_1e21_V_per_m2": -2.81, "asymmetry": 0.86, "Vzz_axis": "along b (towards a neighbouring S)", "isotope": "49Ti", "quadrupole_coupling_size_MHz": 16.8, "highest_NQR_line_MHz": 3.31}, "Te": {"Vzz_1e21_V_per_m2": -8.92, "asymmetry": 0.96}, "S": {"Vzz_1e21_V_per_m2": -1.81, "asymmetry": 0.65, "isotope": "33S", "quadrupole_coupling_size_MHz": 3.04, "highest_NQR_line_MHz": 1.62}}}, "structure": {"cell": {"a": 13.19, "b": 8.097, "c": 7.546, "beta": 100.89}, "sites": [["K", "8f", 0.1462, 0.1378, 0.1506], ["Ti", "4e", 0, 0.5957, 0.25], ["Te", "8f", 0.1393, 0.4437, 0.5058], ["S", "4e", 0, 0.8663, 0.25]], "relaxed_in": "r²SCAN+rVV10", "starting_structure": "a calculated one from the Open Quantum Materials Database"}, "ground_state": {"method": "r²SCAN+rVV10", "program": "dft", "energy_above_hull_meV_per_atom": 49, "magnetic_order": "none"}, "notes_on_the_results": {"notes": ["Where the asymmetry is near 1, Vzz's sign and axis say little."]}, "run_times": {"this_property": ["r²SCAN+rVV10 single point with electric field gradients (12 atoms, 5×5×5 k-mesh): 15 s on 16 vCPUs (Intel Xeon)."]}}